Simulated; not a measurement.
{"material": "amorphous SiO₂/largely crystalline HfO₂ with an oxide layer of 50% Sc and 50% Y", "family": "dipole layers between amorphous silica and largely crystalline hafnia", "design": {"dopant": "Y", "codopant": "Sc", "share": 50}, "added_cations_1e14_per_cm2": {"Sc": 3.63, "Y": 3.63}, "method": "Learned potentials made this structure. NEP89 quenched the two films, and PET-MAD relaxed them, and then, with every mass set to 25 u, melted the middle of the stack at 5000 K, held it at 3200 K for 4.5 ps, cooled it to 1400 K in 9 ps and then to 100 K, and relaxed it. r²SCAN at 500 eV (PAW, Γ point, dipole correction) then relaxed it for up to 12 steps, towards 0.12 eV/Å. Atoms tagged 0 stayed where the potentials put them, and those tagged 2 moved as one body. The undoped stacks' and crystalline oxides' values were calculated beforehand in the DFT code, with the same PAW files. A threshold shift is the vacuum step of a blank, which is the same stack with a layer of HfO₂, less this stack's.", "check_against_measurements": "This method missed its check: for six elements, differences between mean shifts were 0.32 V off, where 0.25 was allowed and predicting no change gives 0.44. That supports a large change's direction, and not its size. The other quantities are unchecked. Measured with Sc alone, in other stacks: −0.05 V for a whole film of its oxide, with fixed charge taken out (Adachi et al., ECS Transactions 11(4), 157, 2007). Measured with Y alone, in other stacks: −0.14 V for 0.1 nm of its oxide, and −0.22 V for 0.7 nm (Zheng et al., IEEE Transactions on Electron Devices, 2022).", "limits": "There is no silicon channel, gate metal or fixed charge, and the layer was put at the interface by hand. The potentials have no explicit long-range electrostatics. PET-MAD's energies favour large dipoles more than r²SCAN's do, so it probably exaggerates differences between layers. The slab's free faces can set its gap. The melt's height is fixed by an assumed volume for each oxide, which the added thickness mostly repeats.", "note": "This is one small glass. Its step scatters from glass to glass by 0.6 to 1.2 V, depending on the layer, so only the mean of many is a prediction. A state's shares are as the DFT code divides it among the atoms, and another division would give other shares.", "zero_of_the_shifts": "The blank only adds HfO₂ to HfO₂, which should shift nothing, yet its vacuum step lies 0.26 ± 0.05 V from that of the stack with no layer, for an unknown cause. So the zero of these shifts is unsure by about that much, and those from the blank were mostly more negative than the measured ones.", "threshold_shift_of_all_cells_V": {"mean": -0.287, "standard_error": 0.081, "cells": 128, "mean_from_the_stack_with_no_layer": -0.023}, "r2SCAN": {"vacuum_step_hafnia_less_silica_eV": -1.2, "slab_gap_eV": 4.188, "highest_filled_state_shares": {"O": 0.95, "Si": 0.02, "Hf": 0.01, "Y": 0.01, "Sc": 0.01}, "lowest_empty_state_shares": {"O": 0.39, "Si": 0.0, "Hf": 0.61, "Y": 0.0, "Sc": 0.0}, "threshold_shift_V": 0.452, "largest_force_left_eV_per_angstrom": 0.109, "dopants": {"Sc": {"effective_coordination_number": 4.38, "oxygen_bond_angstrom": 2.04, "share_of_its_oxygens_on_Si": 0.57, "share_of_its_oxygens_on_Hf": 0.29}, "Y": {"effective_coordination_number": 5.25, "oxygen_bond_angstrom": 2.245, "share_of_its_oxygens_on_Si": 0.47, "share_of_its_oxygens_on_Hf": 0.42}}, "Si_O_Si_bridges": 40, "oxygens_on_one_Si": 15, "O_O_bonds": 0}, "structure_from_the_learned_potentials": {"cell_angstrom": [10.5, 10.5, 29.0], "elements": "O Si Si O Si Si O O O O O O O O Si Si O Si O O Si O Si O O O O O O O O O Si Si Si Si O Si O O O O O O O O O Si Si Si O O Si O Si Si Si O O Si O Si O O O O O O O O Si O O O O Hf O Hf Hf O O Hf O O Hf O O O O O O O O O Hf O O O O Hf Hf O Hf Hf Hf O O Hf O Hf O O Hf Hf Hf O Hf O Hf Hf O Hf O O O O O O O O O O O O Hf O O Hf O O Hf Hf O O O O O O Y Y O O Sc O O O O O Sc Sc Y Sc Y O", "tags": "00111101010010011110101010000111100000111001111110000100010111100000100121211221211121122222111212121221122221222221121211111112212111122221121211111111111111111111", "positions_angstrom": [[3.792, 8.636, 7.756], [7.759, 6.128, 6.023], [9.48, 1.084, 9.417], [5.344, 9.786, 12.164], [0.073, 8.67, 9.023], [1.334, 8.987, 11.779], [2.529, 9.743, 5.827], [4.12, 5.114, 9.939], [0.84, 8.974, 7.63], [9.626, 7.411, 8.929], [9.82, 1.981, 8.158], [0.315, 0.647, 6.138], [1.079, 8.473, 10.256], [5.934, 2.507, 5.732], [5.158, 8.145, 8.497], [7.979, 0.424, 15.891], [6.825, 1.543, 12.429], [3.182, 1.03, 9.196], [3.87, 0.292, 15.498], [5.305, 6.587, 8.115], [5.105, 9.884, 15.844], [7.894, 6.068, 7.634], [8.744, 5.305, 11.658], [7.062, 10.428, 5.687], [6.26, 2.791, 10.117], [6.581, 5.103, 5.575], [7.075, 1.338, 7.885], [5.059, 8.904, 5.45], [7.426, 7.683, 5.614], [4.987, 8.232, 10.109], [5.114, 6.66, 12.918], [6.522, 0.254, 10.112], [6.544, 3.038, 11.71], [0.003, 4.905, 6.162], [1.467, 10.311, 6.912], [2.9, 5.617, 5.956], [6.392, 8.9, 7.755], [5.436, 4.038, 6.04], [8.052, 6.556, 12.502], [10.249, 5.213, 12.068], [9.092, 1.731, 10.746], [0.161, 3.307, 6.009], [8.515, 2.015, 5.836], [7.863, 3.92, 12.029], [0.341, 8.402, 12.87], [1.126, 0.104, 11.698], [2.449, 2.023, 10.248], [6.725, 0.026, 11.715], [6.085, 1.494, 9.155], [7.073, 1.446, 6.266], [10.377, 5.223, 7.761], [4.625, 1.343, 8.464], [3.629, 8.592, 6.12], [8.64, 5.272, 10.003], [6.535, 8.962, 6.116], [9.963, 1.967, 6.538], [4.356, 5.309, 8.38], [0.938, 2.448, 12.423], [9.2, 5.596, 5.441], [2.054, 1.484, 11.784], [3.47, 10.23, 10.114], [4.208, 9.228, 11.142], [9.658, 10.029, 9.259], [1.372, 5.433, 5.488], [4.016, 4.548, 5.369], [2.956, 5.472, 7.581], [5.168, 4.098, 7.655], [2.117, 0.875, 7.985], [1.042, 4.776, 15.768], [3.246, 7.139, 5.548], [9.157, 5.873, 8.614], [8.067, 9.78, 12.107], [4.289, 7.466, 23.631], [3.384, 1.235, 12.588], [0.791, 10.28, 23.586], [4.57, 2.642, 18.303], [2.66, 3.426, 18.024], [0.791, 3.66, 22.096], [4.291, 8.912, 22.109], [7.897, 3.856, 20.028], [6.043, 5.075, 21.615], [3.031, 4.372, 16.127], [8.054, 6.318, 19.035], [5.525, 6.718, 18.23], [4.29, 3.659, 22.098], [9.672, 3.356, 14.305], [2.969, 8.635, 12.082], [6.043, 10.325, 21.625], [0.79, 5.026, 23.571], [7.788, 10.279, 23.586], [7.793, 5.026, 23.571], [2.541, 5.074, 21.615], [6.304, 1.416, 18.889], [10.095, 8.547, 17.807], [2.666, 9.844, 19.447], [7.788, 2.222, 23.627], [2.607, 5.85, 12.865], [7.788, 7.466, 23.63], [5.299, 9.396, 17.444], [6.04, 6.322, 23.201], [5.919, 10.042, 19.301], [4.288, 2.22, 23.629], [0.791, 8.913, 22.112], [9.361, 4.499, 15.892], [7.981, 2.504, 18.339], [2.541, 2.545, 21.814], [9.541, 7.799, 21.82], [7.79, 8.913, 22.11], [9.539, 10.326, 21.63], [6.298, 5.307, 19.412], [6.04, 7.799, 21.818], [2.54, 10.326, 21.627], [9.54, 6.32, 23.201], [9.539, 1.078, 23.21], [2.54, 6.321, 23.201], [0.781, 9.404, 20.015], [9.611, 5.106, 19.514], [0.79, 2.222, 23.626], [9.474, 9.865, 19.216], [6.04, 1.074, 23.208], [3.788, 0.87, 18.951], [1.002, 7.185, 17.174], [7.754, 7.96, 14.858], [4.335, 4.123, 19.88], [9.363, 1.265, 18.996], [2.953, 3.485, 14.357], [6.28, 3.866, 18.099], [9.539, 2.547, 21.816], [4.294, 10.278, 23.583], [4.525, 2.92, 16.366], [4.291, 5.025, 23.572], [0.734, 3.827, 20.025], [0.728, 6.213, 19.061], [2.566, 8.549, 17.975], [2.342, 4.837, 19.409], [9.541, 5.074, 21.614], [6.038, 2.546, 21.815], [7.789, 3.661, 22.097], [2.541, 7.8, 21.819], [9.777, 6.462, 16.388], [4.099, 7.427, 17.004], [2.54, 1.076, 23.209], [7.667, 9.168, 19.863], [0.79, 7.466, 23.63], [7.585, 5.26, 15.491], [2.81, 5.954, 17.727], [8.071, 1.988, 16.393], [6.417, 0.227, 15.324], [1.095, 4.368, 13.486], [8.103, 7.64, 17.045], [9.35, 3.979, 17.838], [5.293, 3.625, 12.518], [4.205, 5.255, 11.891], [4.919, 8.355, 15.264], [4.27, 5.903, 15.55], [4.353, 8.958, 20.038], [8.977, 0.17, 14.628], [8.062, 9.968, 17.232], [6.681, 6.423, 14.164], [8.883, 8.422, 13.297], [4.474, 1.988, 14.265], [3.431, 7.244, 14.0], [9.401, 1.684, 13.005], [2.233, 7.56, 15.637]]}, "structure_after_r2SCAN": {"cell_angstrom": [10.5, 10.5, 29.0], "elements": "O Si Si O Si Si O O O O O O O O Si Si O Si O O Si O Si O O O O O O O O O Si Si Si Si O Si O O O O O O O O O Si Si Si O O Si O Si Si Si O O Si O Si O O O O O O O O Si O O O O Hf O Hf Hf O O Hf O O Hf O O O O O O O O O Hf O O O O Hf Hf O Hf Hf Hf O O Hf O Hf O O Hf Hf Hf O Hf O Hf Hf O Hf O O O O O O O O O O O O Hf O O Hf O O Hf Hf O O O O O O Y Y O O Sc O O O O O Sc Sc Y Sc Y O", "tags": "00111101010010011110101010000111100000111001111110000100010111100000100121211221211121122222111212121221122221222221121211111112212111122221121211111111111111111111", "positions_angstrom": [[3.792, 8.636, 7.756], [7.759, 6.128, 6.023], [9.534, 1.068, 9.416], [5.387, 9.806, 12.146], [0.087, 8.65, 9.018], [1.376, 8.972, 11.732], [2.529, 9.743, 5.827], [4.133, 5.054, 9.925], [0.84, 8.974, 7.63], [9.623, 7.408, 8.929], [9.82, 1.981, 8.158], [0.315, 0.647, 6.138], [1.122, 8.435, 10.222], [5.934, 2.507, 5.732], [5.158, 8.145, 8.497], [8.159, 0.276, 15.659], [6.951, 1.476, 12.369], [3.188, 1.04, 9.177], [4.064, 0.218, 15.307], [5.305, 6.587, 8.115], [5.311, 9.805, 15.589], [7.894, 6.068, 7.634], [8.841, 5.279, 11.631], [7.062, 10.428, 5.687], [6.362, 2.778, 10.081], [6.581, 5.103, 5.575], [7.075, 1.338, 7.885], [5.059, 8.904, 5.45], [7.426, 7.683, 5.614], [5.022, 8.25, 10.102], [5.232, 6.612, 12.73], [6.525, 0.229, 10.074], [6.708, 2.984, 11.66], [0.003, 4.905, 6.162], [1.467, 10.311, 6.912], [2.9, 5.617, 5.956], [6.392, 8.9, 7.755], [5.436, 4.038, 6.04], [8.169, 6.467, 12.548], [10.387, 5.197, 11.882], [9.175, 1.705, 10.754], [0.161, 3.307, 6.009], [8.515, 2.015, 5.836], [8.032, 3.836, 12.007], [0.458, 8.35, 12.857], [1.138, 0.086, 11.632], [2.452, 2.034, 10.222], [6.803, -0.042, 11.655], [6.093, 1.484, 9.142], [7.073, 1.446, 6.266], [10.377, 5.223, 7.761], [4.625, 1.343, 8.464], [3.629, 8.592, 6.12], [8.604, 5.275, 9.99], [6.535, 8.962, 6.116], [9.963, 1.967, 6.538], [4.356, 5.309, 8.38], [1.015, 2.434, 12.421], [9.2, 5.596, 5.441], [2.077, 1.449, 11.736], [3.483, 10.23, 10.071], [4.254, 9.27, 11.106], [9.684, 10.016, 9.252], [1.372, 5.433, 5.488], [4.016, 4.548, 5.369], [2.956, 5.472, 7.581], [5.168, 4.098, 7.655], [2.117, 0.875, 7.985], [1.303, 4.861, 15.657], [3.246, 7.139, 5.548], [9.157, 5.873, 8.614], [8.104, 9.632, 11.965], [4.563, 7.349, 23.335], [3.422, 1.149, 12.49], [1.065, 10.163, 23.29], [4.848, 2.547, 18.005], [2.935, 3.341, 17.729], [1.065, 3.543, 21.8], [4.565, 8.795, 21.813], [8.173, 3.708, 19.73], [6.317, 4.958, 21.319], [3.321, 4.373, 15.87], [8.346, 6.177, 18.776], [5.836, 6.659, 17.987], [4.564, 3.542, 21.802], [9.792, 3.5, 14.164], [3.019, 8.672, 12.032], [6.317, 10.208, 21.329], [1.064, 4.908, 23.275], [8.062, 10.162, 23.29], [8.067, 4.909, 23.275], [2.815, 4.957, 21.319], [6.577, 1.317, 18.584], [10.329, 8.421, 17.592], [2.932, 9.769, 19.162], [8.062, 2.105, 23.331], [2.699, 5.91, 12.712], [8.062, 7.349, 23.334], [5.526, 9.297, 17.174], [6.314, 6.204, 22.905], [6.196, 9.947, 19.024], [4.562, 2.103, 23.333], [1.065, 8.796, 21.816], [9.535, 4.665, 15.697], [8.258, 2.377, 18.02], [2.815, 2.428, 21.518], [9.815, 7.682, 21.524], [8.064, 8.796, 21.814], [9.813, 10.208, 21.334], [6.573, 5.19, 19.114], [6.314, 7.682, 21.522], [2.814, 10.209, 21.331], [9.814, 6.203, 22.905], [9.813, 0.961, 22.914], [2.814, 6.204, 22.905], [1.056, 9.309, 19.738], [9.882, 4.955, 19.246], [1.064, 2.105, 23.33], [9.743, 9.765, 18.961], [6.314, 0.957, 22.912], [4.075, 0.787, 18.678], [1.245, 7.079, 16.887], [7.772, 8.013, 14.762], [4.614, 3.99, 19.591], [9.654, 1.164, 18.672], [3.167, 3.545, 14.076], [6.55, 3.763, 17.798], [9.813, 2.43, 21.52], [4.568, 10.161, 23.287], [4.772, 2.884, 16.067], [4.565, 4.908, 23.276], [1.012, 3.7, 19.734], [0.972, 6.056, 18.717], [2.801, 8.451, 17.726], [2.614, 4.717, 19.116], [9.815, 4.957, 21.318], [6.312, 2.429, 21.519], [8.063, 3.544, 21.801], [2.815, 7.683, 21.523], [10.032, 6.615, 15.883], [4.369, 7.367, 16.786], [2.814, 0.959, 22.913], [7.932, 9.051, 19.588], [1.064, 7.349, 23.334], [7.72, 5.434, 15.568], [3.14, 5.882, 17.506], [8.281, 1.848, 16.09], [6.61, 0.143, 15.066], [1.232, 4.432, 13.341], [8.29, 7.538, 16.855], [9.596, 3.896, 17.533], [5.463, 3.56, 12.47], [4.289, 5.143, 11.863], [5.118, 8.294, 14.984], [4.625, 5.86, 15.325], [4.616, 8.865, 19.741], [9.166, -0.0, 14.405], [8.247, 9.866, 17.02], [6.662, 6.464, 14.161], [8.987, 8.435, 13.284], [4.632, 1.922, 14.054], [3.575, 7.324, 13.744], [9.484, 1.75, 12.977], [2.531, 7.488, 15.427]]}, "run_times": ["melt and quench of 2 cells with the learned potential PET-MAD, 64 runs (164 atoms): 2,066 to 5,312 s each on 4 vCPUs (AMD EPYC, Intel Xeon).", "r²SCAN relaxation, 128 runs (164 atoms): 88 to 698 s each on 16 vCPUs (AMD EPYC, Intel Xeon).", "HSE06 single point, 4 runs (164 atoms): 453 to 908 s each on 16 vCPUs (AMD EPYC, Intel Xeon)."]}